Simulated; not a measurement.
{"formula": "CaFePdGe2", "space_group": "I-4m2", "property": "relaxed structure and formation energy", "method": {"name": "r²SCAN", "program": "dft", "known_error": "On magnetic metals in our tests, it missed measured formation enthalpies by 0.08 eV per atom and volumes by 2% on average. Its competing phases and elements may have used any of our builds. Put on one zero, their energies agreed within 0.13 meV per atom in nine of ten, but about one magnetic run in fifty ended in another state."}, "notes": ["A learned potential took the relaxation's first steps, and DFT finished it. No distortion of lower symmetry was looked for, except any that an order of spins or orbitals brings, so the crystal may be unstable against one.", "The hull is built from a list of measured and predicted phases of these elements, in the same method. Most of those were relaxed by a learned potential and then loosely by DFT, which in a few left the potential's cell as it was.", "In our tests the cohesive energies of 22 transition metals missed by 0.4 eV per atom on average, and a compound carries its elements' errors in proportion.", "The states at the Fermi level are averaged over about 0.1 eV.", "Our list of phases has no other structure of this formula, so none was compared.", "r²SCAN puts the magnetic metals Cr, Fe and Co too low in energy beside many of their compounds, so one that has been made can seem unstable, most of all where that element is among its competing phases. In our tests, the formation energies of CoSb, Co₂P, Zr₂Co, HfCo₂, FeGe, FeSi and Cr₃Si lay about 0.1 to 0.2 eV per atom above measured ones, but those of Pt's alloys with Cr or Fe (CrPt₃, FePt, FePt₃ and Fe₃Pt) lay about as far below.", "r²SCAN can give a metal moments that are too large, or that the real one lacks, and can choose the wrong order."], "values": {"formation_energy_eV_per_atom": -0.5, "energy_above_hull_meV_per_atom": 61, "cohesive_energy_eV_per_atom": 4.22, "band_gap_eV": 0.0, "states_at_fermi_level_per_eV_per_atom": 0.42, "unenhanced_sommerfeld_coefficient_mJ_per_K2_per_mol_of_atoms": 1.0, "density_g_per_cm3": 6.35, "volume_Å3_per_atom": 18.18, "magnetic_order": "antiferromagnetic", "kind_of_order_is_decided_in_this_method": true, "net_moment_μB_per_formula_unit": 0.0, "dimensions_of_bonding": 3, "is_polar": false, "nearest_neighbours_Å": {"Fe–Ge": 2.48, "Pd–Ge": 2.48, "Ca–Ge": 3.21}, "neighbours": {"Ca": "8 Ge at 3.21 Å, 4 Fe at 3.35 Å and 4 Pd at 3.35 Å", "Fe": "4 Ge at 2.48 Å, 4 Pd at 2.95 Å and 4 Ca at 3.35 Å", "Pd": "4 Ge at 2.48 Å, 4 Fe at 2.95 Å and 4 Ca at 3.35 Å", "Ge": "2 Fe at 2.48 Å, 2 Pd at 2.48 Å, 1 Ge at 2.55 Å and 4 Ca at 3.21 Å"}, "lowest_mixture_of_other_formulas": [{"formula": "Ca2PdGe3", "space_group": "P6/mmm", "share_of_atoms": 0.4, "formation_energy_eV_per_atom": -0.746}, {"formula": "CaPd2Ge2", "space_group": "I4/mmm", "share_of_atoms": 0.333, "formation_energy_eV_per_atom": -0.729, "structure_is_from": "the Materials Project"}, {"formula": "Fe3Ge", "space_group": "Pm-3m", "share_of_atoms": 0.267, "formation_energy_eV_per_atom": -0.075, "structure_is_from": "the Materials Project"}], "energy_above_that_mixture_meV_per_atom": 61}, "structure": {"cell": {"a": 4.167, "c": 10.471}, "sites": [["Ca", "2a", 0, 0, 0], ["Fe", "2c", 0, 0.5, 0.25], ["Pd", "2d", 0, 0.5, 0.75], ["Ge", "4e", 0, 0, 0.378]], "relaxed_in": "r²SCAN", "before_relaxation": {"source": "a calculated one from the Alexandria database", "space_group": "I-4m2", "cell": {"a": 4.112, "c": 10.495}, "sites": [["Ca", "2a", 0, 0, 0], ["Fe", "2c", 0, 0.5, 0.25], ["Pd", "2d", 0, 0.5, 0.75], ["Ge", "4e", 0, 0, 0.3746]]}}, "notes_on_the_results": {"notes": ["The formation energy is relative to fcc Ca, ferromagnetic bcc Fe, fcc Pd (ferromagnetic in r²SCAN, unlike the real metal; the moments lower that metal by about 10 meV per Pd atom) and diamond Ge."]}, "run_times": {"relaxation_and_ground_state": ["The learned potential PET-OMat, first guess at the structure, which DFT may not use (5 atoms): 8 s on 4 vCPUs (AMD EPYC).", "r²SCAN single point, 7 runs: from 4 s (5 atoms, 512 k-points, light settings) to 32 s (5 atoms, 972 k-points, spin-polarised) on 4 vCPUs, summing to 1.9 min.", "r²SCAN single point, 2 runs (10 atoms, spin-polarised): 8 s (486 k-points) and 12 s (288 k-points, light settings) on 16 vCPUs (AMD EPYC).", "r²SCAN relaxation, 3 runs (spin-polarised): from 12 s (10 atoms, 200 k-points, 5 steps) to 15 s (5 atoms, 972 k-points, 4 steps) on 16 vCPUs, summing to 40 s.", "r²SCAN single point with band energies (10 atoms, 486 k-points, bands at 126 k-points, spin-polarised): 28 s on 16 vCPUs (AMD EPYC).", "Together these used 32 vCPU-minutes."]}}